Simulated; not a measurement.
{"title": "O in place of As, by its depth in GaAs(111)B-2×2", "sort": "surface segregation", "process": "epitaxy on GaAs from the vapour, or its doping, pretreatment or contamination", "equation": "O (deep) + As (shallow) → O (shallow) + As (deep)", "surface": "GaAs(111)B-2×2: one As trimer and one rest atom in each 2×2 unit. It is clean.", "series": [{"series": "surface segregation, as the dopant changes (its sublattice: anion sites; crystal: GaAs; face: (111)B-2×2; cover: none)", "what_changes": "the dopant", "here": "O"}, {"series": "surface segregation, as the face changes (dopant: O; its sublattice: anion sites; crystal: GaAs; cover: none)", "what_changes": "the face", "here": "(111)B-2×2"}], "method": {"slab": "The slab has 10 atomic layers, and was built at the bulk's r²SCAN+rVV10 lattice constants. Its lowest two layers are held, as is the underside's ending of H on three dangling bonds in four and AsH₃ on the fourth. The top's reconstruction and cover were chosen, and weren't tested against others. The dopant was relaxed from the lattice's sites, and from those with four neighbours in the lattice also with one bond stretched. No other form, such as an interstitial, was searched for. For this record DFT relaxed all but the 45 held atoms of the slab's 150 (Ga₆₀As₇₁H₁₈O), in a periodic cell of 13.83 by 13.83 Å at 60° (1.66 nm²) that is 32.5 Å high.", "dft": "Plane-wave PAW DFT in our DFT code, with a cutoff of 540 eV (around which the plane waves fade out), a 2×2 mesh of k-points shifted from Γ by 0.5 and 0.5 of a step, Gaussian smearing of 0.02 eV and a dipole correction. Structures were converged on r²SCAN+rVV10's own forces, to 0.03 eV/Å unless a doubt says otherwise, by our optimiser, in which a learned potential only chooses the next point. Each energy is then a single point with a search for lower electronic states, magnetic ones included. The values in HSE06-D3(BJ), rev-vdW-DF2 and RPBE are such single points on r²SCAN+rVV10's structures, and not those methods' own minima or saddles. RPBE has no dispersion term, so can put a state that dispersion binds, as it does a large adsorbed molecule, far too high.", "search": "Each slab was relaxed by DFT from the built lattice, with no search for rebuilt forms, so a lower form may exist.", "warnings": "The optimiser's points go through the program's interface for dynamics, which can warn of a trajectory's energy whenever the search jumps to an unrelated structure. A real change of electronic state at a given structure shows against its single point, and is then listed as a doubt."}, "known_errors": ["This sort of step missed our check against measurements. Against 6 measured segregation enthalpies on Si(001) and Ge(001), r²SCAN+rVV10 was off by 0.29 eV on average (53% of their mean size), and too low in 4. On the same structures the error was 0.30 eV (53%) in HSE06-D3(BJ), 0.26 eV (47%) in rev-vdW-DF2, 0.28 eV (51%) in RPBE. Of 9 differences over 0.3 eV between those cases, r²SCAN+rVV10 had the right sign in 8, and was off by 0.39 eV (72%) on average. The references are all one laboratory's, from growth that may not have reached equilibrium, and no compound was checked.", "On our structures, mostly of non-metals, VASP's single points repeated 133 of r²SCAN+rVV10's barriers to 0.008 eV on average (1% of their mean size), and 159 reaction energies to 0.012 eV (1%). A finer k-mesh moved such values by under 0.01 eV on average (under 1%), and by 0.17 eV at most.", "Segregation energies can depend more on the k-mesh than that average, where the dopant gives a carrier. A dopant can also give its carrier to the surface's own states, and its energy then needn't have levelled off by the deep reference's layer.", "Energies are electronic ones, extrapolated to no smearing, with no zero-point, thermal or entropy terms and no spin–orbit coupling. They hold for this slab and coverage, and the slab's size wasn't varied for this case."], "doubts": ["Some of these results are doubtful; see the notes after them."], "values": [{"quantity": "segregation energy to an adatom's place", "definition": "The neutral slab's energy with the O atom there, less that with it in the fifth atomic layer, so it's negative where the shallower site is favoured. There is one O atom to 166 Å² of the face, so neither state is the dilute bulk's. Where a layer has several such sites, the lowest counts.", "eV": {"r²SCAN+rVV10": 0.06, "HSE06-D3(BJ)": -0.24, "rev-vdW-DF2": 0.47, "RPBE": 0.58}, "agreement": "The slab's 3 methods with dispersion disagree on the sign, and span 0.71 eV. RPBE, without dispersion, has the same sign as r²SCAN+rVV10."}, {"quantity": "segregation energy to the top atomic layer (a site that bears an adatom)", "definition": "As for the value before, at this site.", "eV": {"r²SCAN+rVV10": -0.46, "HSE06-D3(BJ)": -0.59, "rev-vdW-DF2": -0.25, "RPBE": -0.32}, "agreement": "The slab's 3 methods with dispersion agree on the sign, and span 0.34 eV, or 74% of r²SCAN+rVV10's value. RPBE, without dispersion, has the same sign as r²SCAN+rVV10."}, {"quantity": "segregation energy to the top atomic layer (a threefold site)", "definition": "As for the value before, at this site.", "eV": {"r²SCAN+rVV10": -0.79, "HSE06-D3(BJ)": -0.89, "rev-vdW-DF2": -0.71, "RPBE": -0.68}, "agreement": "The slab's 3 methods with dispersion agree on the sign, and span 0.18 eV, or 23% of r²SCAN+rVV10's value. RPBE, without dispersion, has the same sign as r²SCAN+rVV10."}, {"quantity": "segregation energy to the third atomic layer", "definition": "As for the value before, at this site.", "eV": {"r²SCAN+rVV10": -0.42, "HSE06-D3(BJ)": -0.49, "rev-vdW-DF2": -0.41, "RPBE": -0.23}, "agreement": "The slab's 3 methods with dispersion agree on the sign, and span 0.08 eV, or 19% of r²SCAN+rVV10's value. RPBE, without dispersion, has the same sign as r²SCAN+rVV10."}], "notes": ["In HSE06-D3(BJ) the atoms' moments differ much from r²SCAN+rVV10's in the state “O in the top atomic layer (a threefold site)” and the state “O in the third atomic layer”."], "states": {"about": "All of these are r²SCAN+rVV10's, unless a key names another method. An atom's number is its place in the cell, and a bonded neighbour is any atom within about 1.3 times the sum of the covalent radii, which at a saddle can be a mere contact. Bader's charges are left out where their basins were doubtful, and on a slab with covalent bonds between like atoms, where their signs can mislead. Löwdin's are on another scale, and are too positive by the electrons that their orbitals miss, as their mean shows. Atoms' moments are Hirshfeld's. A slab's gap and edges are those of the whole thin slab at its k-points, surface states and underside included, so they aren't the material's own. Those points omit Γ, so they can overstate even the slab's gap, and serve only to compare states. The dipole is the whole cell's, and is positive where its positive end is on top.", "each": [{"state": "O in an adatom's place", "formula": "Ga₆₀As₇₁H₁₈O", "forms_relaxed_by_dft": 1, "bonded_neighbours_Å": {"O147": "As145 1.85, As146 1.85"}, "loewdin_charges_e": {"O147": -0.63, "mean of all atoms": 0.03}, "moments_muB": {"cell": 1.0, "As7": 0.61}, "gap_eV": {"r²SCAN+rVV10": 0.69, "HSE06-D3(BJ)": 1.1}, "band_edges_from_the_vacuum_eV": {"r²SCAN+rVV10": {"highest_filled": -5.2, "lowest_empty": -4.51}, "HSE06-D3(BJ)": {"highest_filled": -5.37, "lowest_empty": -4.27}}, "dipole_e_Å": -1.53, "positions_Å": "As145 8.71 2.45 25.07; As146 10.81 3.67 25.07; O147 9.06 4.27 25.08"}, {"state": "O in the top atomic layer (a site that bears an adatom)", "formula": "Ga₆₀As₇₁H₁₈O", "forms_relaxed_by_dft": 2, "bonded_neighbours_Å": {"O7": "Ga18 1.97, Ga21 2.02, Ga19 2.02"}, "loewdin_charges_e": {"O7": -0.67, "mean of all atoms": 0.03}, "moments_muB": {"cell": 1.0, "As147": 0.68}, "gap_eV": {"r²SCAN+rVV10": 0.84, "HSE06-D3(BJ)": 1.21}, "band_edges_from_the_vacuum_eV": {"r²SCAN+rVV10": {"highest_filled": -5.23, "lowest_empty": -4.4}, "HSE06-D3(BJ)": {"highest_filled": -5.4, "lowest_empty": -4.19}}, "dipole_e_Å": -1.55, "positions_Å": "O7 8.06 6.01 22.19; Ga18 9.03 4.33 21.85; Ga19 6.05 5.87 22.03; Ga21 9.18 7.68 22.02"}, {"state": "O in the top atomic layer (a threefold site)", "formula": "Ga₆₀As₇₁H₁₈O", "forms_relaxed_by_dft": 1, "bonded_neighbours_Å": {"O5": "Ga17 1.96, Ga19 1.96, Ga15 1.96"}, "loewdin_charges_e": {"O5": -0.68, "mean of all atoms": 0.03}, "gap_eV": {"r²SCAN+rVV10": 0.0, "HSE06-D3(BJ)": 0.17}, "band_edges_from_the_vacuum_eV": {"HSE06-D3(BJ)": {"highest_filled": -3.72, "lowest_empty": -3.55}}, "dipole_e_Å": -1.47, "positions_Å": "O5 4.61 4.00 22.40; Ga15 5.58 2.32 22.10; Ga17 2.67 4.00 22.09; Ga19 5.58 5.68 22.09"}, {"state": "O in the third atomic layer", "formula": "Ga₆₀As₇₁H₁₈O", "forms_relaxed_by_dft": 4, "bonded_neighbours_Å": {"O30": "Ga18 1.98, Ga44 2.16, Ga40 2.16, Ga41 2.17"}, "loewdin_charges_e": {"O30": -0.63, "mean of all atoms": 0.03}, "gap_eV": {"r²SCAN+rVV10": 0.0, "HSE06-D3(BJ)": 0.24}, "band_edges_from_the_vacuum_eV": {"HSE06-D3(BJ)": {"highest_filled": -4.17, "lowest_empty": -3.93}}, "dipole_e_Å": -1.56, "positions_Å": "Ga18 9.22 4.00 21.35; O30 9.22 4.00 19.37; Ga40 10.27 2.19 18.79; Ga41 7.13 4.00 18.80; Ga44 10.26 5.80 18.79"}, {"state": "O in the fifth atomic layer", "formula": "Ga₆₀As₇₁H₁₈O", "forms_relaxed_by_dft": 4, "bonded_neighbours_Å": {"O53": "Ga64 2.00, Ga67 2.00, Ga65 2.01"}, "loewdin_charges_e": {"O53": -0.66, "mean of all atoms": 0.03}, "moments_muB": {"cell": 1.0, "Ga41": 0.32}, "gap_eV": {"r²SCAN+rVV10": 0.44, "HSE06-D3(BJ)": 0.68}, "band_edges_from_the_vacuum_eV": {"r²SCAN+rVV10": {"highest_filled": -4.61, "lowest_empty": -4.17}, "HSE06-D3(BJ)": {"highest_filled": -4.64, "lowest_empty": -3.96}}, "dipole_e_Å": -1.62, "positions_Å": "O53 6.96 3.99 15.73; Ga64 7.92 2.26 15.48; Ga65 4.96 3.99 15.49; Ga67 7.92 5.73 15.48"}]}, "notes_on_the_results": {"doubts": ["The slab is bonded otherwise in the state “O in an adatom's place” than in “O in the fifth atomic layer” (Ga41–As53 formed, and As7–O147 parted), so the energy between them includes that rebuilding.", "The slab is bonded otherwise in the state “O in the top atomic layer (a site that bears an adatom)” than in “O in the fifth atomic layer” (Ga41–As53 formed, and O7–As147 parted), so the energy between them includes that rebuilding.", "The slab is bonded otherwise in the state “O in the top atomic layer (a threefold site)” than in “O in the fifth atomic layer” (Ga41–As53 formed), so the energy between them includes that rebuilding.", "The slab is bonded otherwise in the state “O in the third atomic layer” than in “O in the fifth atomic layer” (Ga41–As53 formed), so the energy between them includes that rebuilding.", "In the state “O in an adatom's place”, As7–O147 has opened to 3.18 Å, so the dopant doesn't have all of that site's bonds.", "In the state “O in the top atomic layer (a site that bears an adatom)”, O7–As147 has opened to 3.33 Å, so the dopant doesn't have all of that site's bonds."]}, "run_times": ["r²SCAN+rVV10 relaxation in our DFT code, with the learned potential PET-MAD choosing the steps, 12 runs (150 atoms): 474 to 2,913 s each on 32 vCPUs (AMD EPYC, Intel Xeon).", "r²SCAN+rVV10 single point in our DFT code, with a search for lower electronic states, 12 runs (150 atoms): 266 to 519 s each on 32 vCPUs (AMD EPYC, Intel Xeon).", "rev-vdW-DF2 single point in our DFT code, with a search for lower electronic states, 5 runs (150 atoms): 193 to 334 s each on 32 vCPUs (AMD EPYC).", "RPBE single point in our DFT code, with a search for lower electronic states, 5 runs (150 atoms): 219 to 318 s each on 32 vCPUs (AMD EPYC, Intel Xeon).", "HSE06-D3(BJ) single point in our DFT code, with a search for lower electronic states, 5 runs (150 atoms): 59 to 131 s each on one H100."]}